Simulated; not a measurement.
{"formula": "Hf7TiO16", "space_group": "P1", "property": "surface energy and band edges", "of": {"face": "(0 0 1)", "terminations": ["2 O, with 2 O at 0.48 Å, 2 Hf at 1.01 Å and HfTi at 1.38 Å beneath it as cut", "2 O, with 2 O at 0.46 Å, 2 Hf at 1.01 Å, 2 Hf at 1.34 Å, 2 O at 1.88 Å, 2 O at 2.36 Å, 2 O at 2.64 Å, 2 O at 3.09 Å and HfTi at 3.59 Å beneath it as cut"]}, "method": {"name": "r²SCAN on a slab", "program": "dft"}, "notes": ["The cut breaks 21.9 Hf–O (2.12 to 2.33 Å) and 2.0 Ti–O (2.45 Å) bonds per nm², for the two new faces together.", "The slab's two sides differ, so its energy and stress are their means, and any pair of numbers is in the order of the terminations.", "The slab is bare and stoichiometric. A learned potential (PET-OMat) chose its cut.", "The values leave out spin–orbit coupling.", "The remaining notes are on the crystal's structure and ground state.", "In a wide-gap oxide of Ti, V, Nb, Ta, Mo or W, the gap in r²SCAN is typically 0 to 15% below the measured edge of absorption, by our tests."], "caution": "Some of these results are doubtful; see the notes after them.", "values": {"mean_surface_energy_J_per_m2": null, "ionisation_energy_eV": null, "electron_affinity_eV": null}, "structure": {"cell": {"a": 7.06, "b": 7.124, "c": 7.235, "alpha": 118.87, "beta": 119.17, "gamma": 90.49}, "sites": [["Hf", "1a", 0, 0, 0], ["Hf", "1a", 0.0075, 0.5163, 0.0634], ["Hf", "1a", 0.0269, 0.5351, 0.5632], ["Hf", "1a", 0.4781, 0.4805, 0.4979], ["Hf", "1a", 0.4913, 0.5043, 0.9958], ["Hf", "1a", 0.5164, 0.0303, 0.5565], ["Hf", "1a", 0.9709, 0.9864, 0.4948], ["Ti", "1a", 0.5167, 0.0335, 0.071], ["O", "1a", 0.0901, 0.3517, 0.2545], ["O", "1a", 0.1578, 0.5201, 0.8902], ["O", "1a", 0.1704, 0.915, 0.8098], ["O", "1a", 0.2937, 0.1664, 0.6597], ["O", "1a", 0.3516, 0.706, 0.3921], ["O", "1a", 0.3646, 0.1249, 0.3001], ["O", "1a", 0.3793, 0.6273, 0.7487], ["O", "1a", 0.4819, 0.3355, 0.1593], ["O", "1a", 0.5891, 0.8594, 0.2433], ["O", "1a", 0.6491, 0.0246, 0.9026], ["O", "1a", 0.6568, 0.4096, 0.7998], ["O", "1a", 0.8001, 0.6686, 0.6678], ["O", "1a", 0.8363, 0.2129, 0.3938], ["O", "1a", 0.8638, 0.6293, 0.3029], ["O", "1a", 0.8755, 0.1294, 0.7555], ["O", "1a", 0.9851, 0.8443, 0.1669]], "relaxed_in": "r²SCAN", "starting_structure": "an ordered model of a disordered alloy, made by putting other elements into a structure from the Materials Project or the Crystallography Open Database and relaxing it with the learned potential PET-OMat", "slab": {"atoms": 72, "thickness_A": 15.7, "surface_cell": {"a": 7.06, "b": 7.12, "gamma": 90.5}}}, "ground_state": {"method": "r²SCAN", "program": "dft", "energy_above_hull_meV_per_atom": 38, "magnetic_order": "none"}, "notes_on_the_results": {"notes": ["As cut, the slab has an electric field inside, from a polar cut or from charge that passes between its sides, and it wasn't relaxed. Another termination of this face needn't have one. Such a field tilts a slab's levels, and makes its energy depend on its thickness. So its figures are unreliable, and none is given as a value."], "on_the_method": {"known_error": "None applies, since it gives no value."}}, "run_times": {"this_property": ["The learned potential PET-OMat, first guess at the structure, which DFT may not use (24 atoms): 14 s on 4 vCPUs (AMD EPYC).", "The learned potential PET-OMat, screening and relaxations of candidate slabs, 5 runs (at most 128 atoms): from 2.8 min to 6.6 min (both of those: 1 face) on 16 vCPUs, summing to 25 min.", "r²SCAN single point, 33 runs: from 23 s (96 atoms, 2 k-points, cell with vacuum) to 21 min (144 atoms, 40 k-points, cell with vacuum) on 16 vCPUs, summing to 2.6 h.", "r²SCAN single point, 7 runs: from 28 s (24 atoms, 45 k-points) to 4.4 min (96 atoms, 6 k-points, cell with vacuum) on 4 vCPUs, summing to 8.7 min.", "r²SCAN relaxation in a fixed cell (96 atoms, 6 k-points, cell with vacuum, 7 steps): 7 s on one H100 GPU.", "r²SCAN relaxation in a fixed cell (144 atoms, 6 k-points, cell with vacuum, 8 steps): 6.7 min on 16 vCPUs (Intel Xeon).", "r²SCAN single point with band energies (144 atoms, 6 k-points, bands at 17 k-points, cell with vacuum): 5.6 min on 16 vCPUs (AMD EPYC).", "r²SCAN single point with band energies (24 atoms, 3×3×3 k-mesh, bands at 1 k-point): 28 s on 4 vCPUs (AMD EPYC).", "HSE06 single point with band energies (24 atoms, 3×3×3 k-mesh, bands at 2 k-points): 59 s on 16 vCPUs (AMD EPYC).", "HSE06 single point (96 atoms, 2 k-points, cell with vacuum): 62 min on 16 vCPUs (AMD EPYC).", "Together these used 68 vCPU-hours and 7 s of an H100.", "These runs were for 12 cuts of its faces together."]}}